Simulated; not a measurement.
{"formula": "Cs4KCuSb2", "space_group": "R-3m", "property": "effective masses", "method": {"name": "r²SCAN+rVV10 without spin–orbit coupling or phonons, as the bare bands' conductivity masses, averaged over each edge's carriers at 300 K", "program": "The DFT code and BoltzTraP2 26.3.1", "known_error": "In our tests against HSE06 with spin–orbit coupling, r²SCAN's mean masses were 8% off for the electrons of 12 semiconductors and 13% off for the holes of nine, which were mostly too light."}, "notes": ["A carrier's mass is the harmonic mean over directions.", "The distance to the next band is the least at one k-point, among the states within 0.1 eV of the edge.", "Spin–orbit coupling on its heavy atoms can change the masses markedly.", "Coordinates of k are in the reciprocal axes of the conventional cell.", "The remaining notes are on the crystal's structure and ground state.", "Without spin–orbit coupling, a narrow gap in r²SCAN+rVV10 of a compound of Sb, Te, Hg or Tl can be too wide as well as too narrow."], "values": {"electron_mass_mₑ": 0.25, "electron_masses_by_direction_mₑ": {"in the ab plane": 0.26, "along c": 0.23}, "electron_density_of_states_mass_mₑ": 0.24, "effective_density_of_conduction_states_at_300_K_per_cm3": 3e+18, "conduction_bottom_at": "Γ", "distance_to_the_next_conduction_band_eV": 0.59, "hole_mass_mₑ": 1.3, "hole_masses_by_direction_mₑ": {"in the ab plane": 1.3, "along c": 1.3}, "hole_density_of_states_mass_mₑ": 2.5, "effective_density_of_valence_states_at_300_K_per_cm3": 1e+20, "valence_top_at": "zone-boundary point k = (0.5, 0, 0.5)", "distance_to_the_next_valence_band_eV": 0.26}, "structure": {"cell": {"a": 6.358, "c": 28.998}, "sites": [["Cs", "6c", 0, 0, 0.1424], ["Cs", "6c", 0, 0, 0.2845], ["K", "3a", 0, 0, 0], ["Cu", "3b", 0, 0, 0.5], ["Sb", "6c", 0, 0, 0.4144]], "relaxed_in": "r²SCAN+rVV10", "starting_structure": "a calculated one from the Open Quantum Materials Database"}, "ground_state": {"method": "r²SCAN+rVV10", "program": "dft", "energy_above_hull_meV_per_atom": 58, "magnetic_order": "none"}, "run_times": {"this_property": ["r²SCAN+rVV10 single point with band energies, 2 runs (8 atoms, 36 k-points): 10 s (bands at 41 k-points) and 13 s (bands at 28 k-points) on 4 vCPUs.", "r²SCAN+rVV10 single point with band energies, 4 runs (8 atoms, 36 k-points): from 10 s to 18 s (both of those: bands at 320 k-points) on 16 vCPUs (Intel Xeon), summing to 60 s.", "BoltzTraP2, band interpolation and Boltzmann transport (8 atoms, 4 bands, 338 irreducible k-points): 8 s on 4 vCPUs (AMD EPYC).", "Together these used 18 vCPU-minutes."]}}